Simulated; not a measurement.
{"formula": "Ba2TbOsO6", "space_group": "Fm-3m", "property": "refractive index and optical absorption", "method": {"name": "r²SCAN by independent particles, moved to HSE06's gap, without excitons, local fields, phonons or spin–orbit coupling", "program": "our DFT code", "known_error": "We have no test on magnets or with 4f electrons held in the core, and in our tests on 54 other crystals with direct gaps over 1.2 eV, it missed the refractive index measured below the gap by 3% on average."}, "notes": ["Spin–orbit coupling, which is left out, may change the gap and this spectrum.", "Spin–orbit coupling, which is left out, may lower the onsets.", "The onsets share the error of HSE06's gap. In our one test on a magnet of a 4d or 5d metal HSE06's gap was about 2 eV wider than the measured one, and in 44 magnetic insulators of 3d metals it missed by 0.7 eV on average.", "The remaining notes are on the crystal's structure and ground state.", "Tb is calculated as trivalent, with its 4f electrons held in the core, so their moment and levels are left out. Its PAW file is pslibrary's, regenerated with an added f projector that was set by agreement with VASP.", "Tb's filled 4f level can really lie above the anions' bands, and narrow the gap greatly.", "The ground state's values with spin–orbit coupling are our DFT code's without it, plus the changes that VASP finds in r²SCAN, since our DFT code can't add it with our PAW files that hold 4f electrons in the core.", "The magnetic orders were compared without spin–orbit coupling, which is strong on Os, and can change which is lowest.", "r²SCAN can choose the wrong magnetic order, or give one to a crystal that really has none."], "caution": "Some of these results are doubtful; see the notes after them.", "structure": {"cell": {"a": 8.395}, "sites": [["Ba", "8c", 0.25, 0.25, 0.25], ["Tb", "4a", 0, 0, 0], ["Os", "4b", 0.5, 0.5, 0.5], ["O", "24e", 0.266, 0, 0]], "relaxed_in": "r²SCAN", "starting_structure": "a calculated one from the Open Quantum Materials Database"}, "values": {"refractive_index_at_long_wavelengths": 2.21, "electronic_permittivity": 4.91, "refractive_index_at_589_nm": 2.37, "abbe_number": null, "onset_of_direct_absorption_at_1_per_μm_eV": 2.79, "onset_above_band_gap_eV": 0.91, "onset_of_direct_absorption_at_10_per_μm_eV": 2.88, "direct_absorption_at_589_nm_per_μm": 0, "efficiency_of_an_ideal_solar_cell_0.5_μm_thick_by_direct_absorption_percent": 6.2}, "ground_state": {"method": "r²SCAN", "program": "our DFT code", "energy_above_hull_meV_per_atom": 0, "magnetic_order_without_4f_moments": "antiferromagnetic"}, "notes_on_the_results": {"notes": ["Every transition is moved up by 1.16 eV, which makes the least direct gap 2.15 eV, as in HSE06. The band gap in HSE06 is 1.88 eV, and without phonons nothing is absorbed between the two.", "The transition across r²SCAN's least direct gap is weak: its Kane energy 2|p|²/m is 0.04 eV, as a mean over polarisations. That is summed over the 2 transitions within about 0.03 eV of the lowest. The first transition at that point whose mean Kane energy is 1 eV or more lies 1.88 eV higher.", "Direct absorption that is under 1 per μm, but can still matter in a thick piece, begins at the least direct gap of 2.15 eV.", "The polarisations' onsets lie close together: their spread, from where one reaches 1 per μm to where all do, is 0.07 eV.", "Up to 9 eV, the mean ε₂, smoothed by 0.1 eV, has peaks of 6.8 at 3.0 eV, 6.5 at 5.2 eV, 1.9 at 6.6 eV and 7.8 at 8.3 eV.", "The mean index rises by 0.2281 from 656 to 486 nm, for an Abbe number of 6.0, which doesn't count, since the crystal absorbs at or near those wavelengths.", "Sunlight (AM1.5G) offers 17.4 mA/cm² above the band gap of 1.88 eV, of which a film 500 nm thick on a mirror, with no reflection at its front, absorbs 4.3 by direct transitions. With only the radiative loss of a perfect absorber with that gap, a film's efficiency would be 6.2%. That is as uncertain as the absorption near the edge.", "The shift exceeds the gap that it corrects, so the strength of the absorption near the edge is uncertain. Where that absorption is strong, the index is uncertain too, even at long wavelengths. In a magnet one shift for all transitions is crude, and those within an ion's own shell, which colour many such crystals, are missing. Its magnetic order, with its orbitals, has less symmetry than the given structure, and so adds to any difference between polarisations. Domains, or warmth, would average that part out. If p, d or f levels of Os form a band edge, spin–orbit coupling mixes them, which can brighten a weak or forbidden transition, though not one that parity forbids. The 4f electrons of Tb are held in the core, so every transition from or to them is missing, and the real crystal can absorb light below these onsets.", "The order of its spins splits polarisations that the given structure makes alike, so the spread of the onsets is unsure, and the birefringence may owe something to that order.", "The remaining notes are on the crystal's structure and ground state.", "Without a U, the gap in r²SCAN of a compound with moments on an open d shell can be several times too narrow."]}, "run_times": {"this_property": ["Our DFT code, HSE06 single point (20 atoms, 32 k-points, spin-polarised): 58 s on 16 vCPUs (AMD EPYC).", "Our DFT code, r²SCAN single point with independent-particle optics (20 atoms, 150 k-points, 75-point k-mesh for the optics, 186 bands, k·p interpolation between the k-points, spin-polarised): 24 s on 16 vCPUs (AMD EPYC).", "Our DFT code, r²SCAN single point with independent-particle optics (20 atoms, 150 k-points, 1 k-point for the optics, 67 empty bands, spin-polarised): 25 s on 16 vCPUs (Intel Xeon).", "Together these used 29 vCPU-minutes."]}}